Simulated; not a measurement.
{"formula": "ZnGa2O4", "space_group": "Imma", "property": "barrier to an ion's migration", "of": {"ion": "Zn", "charge": 2, "mechanism": "vacancy", "path": "the easiest"}, "method": {"name": "r²SCAN in a supercell, on paths from nudged elastic bands in the learned potential PET-MAD", "program": "The DFT code, with UPET 0.3.1 and ASE 3.30 for the paths", "known_error": "For doubly charged ions in crystals without moments we have compared only four barriers with measurements, which plain r²SCAN missed by 0.1 to 0.3 eV, three of them too low."}, "notes": ["The barrier is the least energy, above the lowest form of one isolated vacancy, at which the hops that were found join into an endless path. The energy to make the vacancy, its binding to other defects, and zero-point motion are left out.", "The supercell has 56 atoms and repeats every 8.3 Å, with the crystal's lattice held. The vacancy is made by removing Zn²⁺, against a uniform background charge, so no polaron goes with it.", "The potential's own figures and the size corrections come from structures that the learned potential PET-MAD relaxed and DFT didn't. The potential was trained on r²SCAN, and has no notion of charge.", "Each energy has its own size correction, for the strain between the defect and its periodic copies, which the potential finds in a cell of 224 atoms. By a sum over point charges, the charge's interaction with its copies makes the barrier too high by about 0.6 eV divided by the static permittivity, which wasn't calculated.", "The search follows a limited number of forms and hops, and can miss a lower path.", "Fixed settings of the search for hops, unless a run says otherwise: BFGS relaxes the defect's forms to 0.015 eV/Å or for 150 steps, whichever comes first. Each hop is first relaxed halfway along, in up to 5 of the roomiest ways past the atoms in between. Only hops that may bear on a barrier, and a few more, get a band, by one of those ways. Another way gets one only if its middle lies below that band's top, so a lower way can be missed. A band starts with 5 to 9 images between its ends, and has springs of 1 eV/Å² and the improved tangent. FIRE moves it to 0.3 eV/Å or for 25 steps, and then, with its top image climbing and looser limits for the others, to 0.04 eV/Å or for 80 steps. A band that passes a resting place is split there. A top image that hasn't settled is then moved on its own, by BFGS. A hop is given up if its ends relax to other places, if over 0.12 eV/Å is left on its top image, or if an atom jumps over 2.2 Å between images. In a larger cell BFGS relaxes each form and saddle to 0.01 eV/Å or for 110 steps, with a saddle kept from moving along its unstable mode, or along its band if none is found. It counts as lost there if its fastest atom's distance to one of its 4 nearest neighbours changes by over 0.3 Å. Any band still running 120 minutes into the search is stopped, and so is any relaxation at 180 minutes.", "Fixed settings of the denser bands in PET-MAD: up to 12 hops that still have no saddle, and may decide the easiest path or the barrier that was asked for, get such bands from two starts, and keep the lower. Those have 7 to 35 images between their ends, whatever number the run has set, and springs of 5 eV/Å². FIRE moves them whole for up to 250 steps, and only then do their top images climb, by BFGS. They are given up 220 minutes into the search, and in this potential the search's other two limits on time are 180 minutes longer than usual.", "Fixed settings of DFT's correction of a hop: it takes up to 10 quasi-Newton steps, which start from the potential's force constants and move no atom over 0.2 Å. They end once the next is predicted to change the energy by under 0.02 eV, or 0.06 after the last that is allowed, and that change is added. A saddle whose first forces reach 0.15 eV/Å (rms) is also tested by a step off it, if any step is left.", "The remaining notes are on the crystal's structure and ground state.", "The gap of an oxide of Zn, Cd, In or tetravalent Sn in r²SCAN is often half the real one."], "structure": {"cell": {"a": 5.811, "b": 5.934, "c": 8.328}, "sites": [["Zn", "4c", 0.25, 0.25, 0.25], ["Ga", "4a", 0, 0, 0], ["Ga", "4e", 0, 0.25, 0.6347], ["O", "8h", 0, 0.005, 0.2354], ["O", "8i", 0.2352, 0.25, 0.9979]], "relaxed_in": "r²SCAN", "starting_structure": "a guess, made by putting other elements into another crystal's structure, and relaxing or resizing it with learned potentials"}, "values": {"barrier_eV": 0.45, "path_crosses_the_crystal": "along a", "hops_calculated_in_DFT": [{"between": "two Zn sites", "length_Å": 2.91, "direction": "along a", "saddle_above_the_lowest_form_eV": 0.45}], "neighbours_of_the_moving_ion": {"at_the_limiting_saddle": "3 O at 1.84 to 1.95 Å", "nearest_other_atom_there": "O at 2.40 Å", "nearest_O_there_had_they_not_moved": "1.65 to 1.91 Å", "nearest_O_when_it_is_on_its_lattice_site": "6 at 2.06 to 2.10 Å"}, "size_correction_in_the_barrier_eV": -0.03, "by_the_learned_potential_alone": {"barrier_eV": 0.43, "energies_along_the_limiting_hop_without_size_correction_eV": [0.0, 0.09, 0.33, 0.46, 0.41, 0.45, 0.33, 0.09, 0.0], "limiting_hop_bows_by_Å": 0.6}}, "ground_state": {"method": "r²SCAN", "program": "dft", "energy_above_hull_meV_per_atom": 57, "magnetic_order": "none"}, "notes_on_the_results": {"notes": ["In the potential, and before any correction for the cell's size, the limiting hop has a resting place on the way, 0.05 eV below the saddle.", "On the potential's vacancy and saddle, r²SCAN found forces of 0.35 eV/Å (rms). Relaxing them in r²SCAN moved atoms by up to 0.04 Å. That took 2 steps for the vacancy and 2 steps for the saddle.", "Of 2 candidate hops, the potential has a finished band for each. With no correction for the cell's size, it has the limiting hop's top at 0.46 eV. The lowest hop that this calculation left to the potential is one of 5.11 Å along ⟨011⟩, with its top at 3.79 eV.", "Joining hops into one network in all three directions takes 3.96 eV, by a calculation that rests partly on structures which only the potential relaxed.", "In the supercell the potential has 0.46 eV for the saddle that limits its own easiest path, and on the same structures, with no atom moved, a second potential, PET-OMat, has 0.46 eV.", "The remaining notes are on the crystal's structure and ground state.", "The crystal lies 57 meV per atom above another structure of this formula, one from the Materials Project in space group Fd-3m."]}, "run_times": {"this_property": ["The learned potential PET-MAD, relaxations and nudged elastic bands for a vacancy's hops, then single points of the smaller cell in PET-OMat (55 atoms, at least 2 paths, minima and saddles relaxed again with 223 atoms): 2.2 min on 16 vCPUs (AMD EPYC).", "The learned potential PET-MAD, finite-difference Hessian to precondition DFT's steps, 2 runs (55 atoms): 33 s each on 4 vCPUs (Intel Xeon).", "r²SCAN single point, 7 runs (55 atoms, 1 k-point, charged cell): 10 to 13 s each on 4 vCPUs (AMD EPYC), summing to 82 s.", "Together these used 45 vCPU-minutes."]}}